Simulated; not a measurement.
{"formula": "K3AlF6", "space_group": "Fm-3m", "property": "phonon spectrum", "method": {"name": "harmonic phonons by finite displacements in r²SCAN", "program": "Our DFT code for the forces and phonopy 4.13 for the interpolation, with our own scripts for the force constants and sums", "known_error": "In our tests of r²SCAN, 11 of 136 crystals with a measured structure had an imaginary mode, and in 7 crystals whose lowest mode was at 20i to 73i cm⁻¹, VASP's lay within 9 cm⁻¹ of it."}, "notes": ["The force constants are from frozen waves at 8 distinct wavevectors, on a superlattice that is at least 24 Å across.", "The LO–TO splitting is from Born charges and ε∞ found by perturbation theory in our DFT code with r²SCAN.", "The optical frequencies at Γ are without the shift of the longitudinal modes.", "The zone's boundary is listed only where a wave doubles the cell.", "The dispersion's lines are in the reciprocal axes of the conventional cell, and run from Γ up to the wave that doubles the primitive cell. At ζ = 0 the longitudinal modes have their shift for that direction.", "A negative frequency is an imaginary one.", "The remaining notes are on the crystal's structure and ground state.", "A real form can lie above another if it is made at high pressure or temperature. DFT can also misrank two forms, as r²SCAN puts rutile above anatase, and hcp Co above bcc.", "The gap of a halide in r²SCAN is typically 25 to 35% too narrow, by our tests."], "caution": "Some of these results are doubtful; see the notes after them.", "structure": {"cell": {"a": 8.546}, "sites": [["K", "4a", 0, 0, 0], ["K", "8c", 0.25, 0.25, 0.25], ["Al", "4b", 0.5, 0.5, 0.5], ["F", "24e", 0.2885, 0, 0]], "relaxed_in": "r²SCAN", "starting_structure": "a calculated one from the Materials Project"}, "values": {"has_imaginary_modes": true, "most_imaginary_frequency_cm-1": -83, "most_imaginary_at": "Γ", "highest_frequency_cm-1": 668, "optical_frequencies_at_gamma_cm-1": [-83, -83, -83, 66, 66, 66, 80, 80, 80, 179, 179, 179, 201, 201, 201, 305, 305, 305, 398, 398, 398, 425, 425, 570, 597, 597, 597], "highest_longitudinal_frequency_at_gamma_cm-1": 668, "frequencies_at_zone_boundary_cm-1": {"X": [-82, -47, -47, 17, 17, 56, 61, 61, 95, 95, 101, 127, 185, 188, 188, 201, 201, 202, 291, 291, 314, 403, 403, 419, 425, 469, 567, 601, 601, 615], "L": [-72, -65, -65, 67, 67, 69, 69, 76, 92, 96, 96, 148, 175, 188, 188, 190, 190, 201, 297, 297, 313, 392, 392, 405, 432, 432, 572, 596, 596, 664]}, "dispersion_cm-1": {"(ζ, 0, 0)": {"ζ = 0": [-83, -83, -83, 0, 0, 0, 66, 66, 80, 80, 80, 131, 179, 179, 179, 201, 201, 239, 305, 305, 305, 398, 398, 404, 425, 425, 570, 597, 597, 668], "ζ = 1/2": [-82, -68, -68, 20, 20, 62, 62, 69, 89, 89, 94, 157, 182, 183, 183, 195, 201, 201, 298, 298, 309, 401, 401, 404, 425, 444, 570, 599, 599, 648], "ζ = 1": [-82, -47, -47, 17, 17, 56, 61, 61, 95, 95, 101, 127, 185, 188, 188, 201, 201, 202, 291, 291, 314, 403, 403, 419, 425, 469, 567, 601, 601, 615]}, "(ζ, ζ, 0)": {"ζ = 0": [-83, -83, -83, 0, 0, 0, 66, 66, 80, 80, 80, 131, 179, 179, 179, 201, 201, 239, 305, 305, 305, 398, 398, 404, 425, 425, 570, 597, 597, 668], "ζ = 1/2": [-70, -68, -66, 38, 59, 66, 69, 80, 89, 93, 97, 143, 179, 185, 188, 189, 201, 201, 297, 303, 303, 392, 403, 406, 432, 437, 570, 596, 603, 649], "ζ = 1": [-82, -47, -47, 17, 17, 56, 61, 61, 95, 95, 101, 127, 185, 188, 188, 201, 201, 202, 291, 291, 314, 403, 403, 419, 425, 469, 567, 601, 601, 615]}, "(ζ, ζ, ζ)": {"ζ = 0": [-83, -83, -83, 0, 0, 0, 66, 66, 80, 80, 80, 131, 179, 179, 179, 201, 201, 239, 305, 305, 305, 398, 398, 404, 425, 425, 570, 597, 597, 668], "ζ = 1/4": [-78, -75, -75, 50, 50, 61, 71, 71, 83, 83, 88, 129, 177, 184, 184, 196, 196, 224, 301, 301, 309, 394, 394, 405, 429, 429, 571, 596, 596, 666], "ζ = 1/2": [-72, -65, -65, 67, 67, 69, 69, 76, 92, 96, 96, 148, 175, 188, 188, 190, 190, 201, 297, 297, 313, 392, 392, 405, 432, 432, 572, 596, 596, 664]}}, "density_of_states": {"bin_width_cm-1": 40, "percent_of_modes": [2, 15, 11, 3, 15, 5, 0, 10, 0, 4, 11, 2, 0, 0, 7, 4, 2], "percent_imaginary": 10.0}, "mean_frequency_cm-1": null, "zero_point_energy_meV_per_atom": null, "vibrational_entropy_J_per_K_mol_atoms": null, "isochoric_heat_capacity_J_per_K_mol_atoms": null}, "ground_state": {"method": "r²SCAN", "program": "our DFT code", "energy_above_hull_meV_per_atom": 18, "magnetic_order": "none"}, "notes_on_the_results": {"notes": ["There are imaginary modes at 8 of the 8 wavevectors that were calculated. The lowest calculated mode is 83i cm⁻¹ at Γ. It has 100% of its kinetic energy on F. F moves furthest. So the crystal would distort at 0 K, unless zero-point motion prevents it. Heat can make such a structure stable, which harmonic phonons can't show.", "The sums over the modes don't count as values, since they need every mode to be real. With every imaginary mode, which is 10.0% of all, taken as a real one of the same size, the sums over the zone give a mean frequency of 248 cm⁻¹, a zero-point energy of 46.2 meV per atom, and at 298 K an entropy of 30.6 and a heat capacity of 21.3 J/(K·mol of atoms). The lowest gap in the spectrum runs from 157 to 175 cm⁻¹.", "The remaining notes are on the crystal's structure and ground state.", "The crystal lies 18 meV per atom above another structure of this formula, one from the Materials Project in space group I4/m."]}, "run_times": {"this_property": ["Our DFT code, r²SCAN single point, 13 runs: from 10 s (10 atoms, 4×4×4 k-mesh) to 27 s (20 atoms, 32 k-points) on 4 vCPUs (Intel Xeon), summing to 4.2 min.", "Our DFT code, r²SCAN single point, 27 runs (40 atoms, 16 k-points): 8 to 18 s each on 16 vCPUs, summing to 5.1 min.", "Our DFT code, r²SCAN DFPT permittivity and Born charges with their ground state (10 atoms, 4×4×4 k-mesh, further k-points of its own for the field's response): 13 s on 4 vCPUs (Intel Xeon).", "phonopy, phonon spectrum and thermal properties from given force constants (10 atoms): 3 s on 4 vCPUs (AMD EPYC).", "phonopy, phonon density of states from given force constants (10 atoms): 4 s on 4 vCPUs (AMD EPYC).", "phonopy, phonon dispersion from given force constants (10 atoms): 2 s on 4 vCPUs (AMD EPYC).", "Together these used 1.7 vCPU-hours."]}}